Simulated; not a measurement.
{"formula": "Ni3RuGe2", "space_group": "Pmc2_1", "property": "Mössbauer parameters", "of": {"nucleus": "99Ru"}, "method": {"name": "r²SCAN", "program": "dft", "known_error": "In our tests its isomer shifts missed 11 measured ones by 0.06 mm/s on average, of a range of 1.9."}, "notes": ["The parameters are for atoms at rest. Velocities are for the γ ray of 89.4 keV. The coupling is eQVzz, for the excited level's tabulated quadrupole moment Q of +231 mb (Stone, IAEA, INDC(NDS)-0833, 2021).", "The isomer shift is against Ru metal, from the density at the nucleus by a straight line that is fitted to the measured shifts of 11 sites. Four of those are complex ions, which we calculated in salts of our own choice. We haven't compared this nucleus's calculated couplings with measured ones.", "Where the asymmetry is near 1, the signs and Vzz's axis say little."], "structure": {"cell": {"a": 3.726, "b": 7.127, "c": 5.549}, "sites": [["Ni", "2a", 0, 0.0571, 0], ["Ni", "2a", 0, 0.308, 0.3893], ["Ni", "2b", 0.5, 0.183, 0.6937], ["Ru", "2b", 0.5, 0.4446, 0.0784], ["Ge", "2a", 0, 0.3644, 0.8038], ["Ge", "2b", 0.5, 0.1307, 0.2762]], "relaxed_in": "r²SCAN", "starting_structure": "a calculated one from the Alexandria database"}, "values": {"sites": {"Ru": {"isomer_shift_mm_per_s": -0.6, "quadrupole_coupling_mm_per_s": -0.15, "Vzz_1e21_V_per_m2": -1.98, "asymmetry": 0.93, "Vzz_axis": "towards a neighbouring Ge"}}}, "ground_state": {"method": "r²SCAN", "program": "dft", "energy_above_hull_meV_per_atom": 16, "magnetic_order": "none"}, "notes_on_the_results": {"notes": ["By Löwdin's projections, Ru's d orbitals hold 7.51 electrons, and dxy + dx²−y² − (dxz + dyz)/2 − dz² is −0.01, with z along the axis of Vzz. These counts move charge from anions to cations, so they compare only between sites with like neighbours, and to about 0.03 electron. A positive imbalance makes Vzz more positive, but uneven p orbitals, which aren't counted, often outweigh it."]}, "run_times": {"this_property": ["r²SCAN single point with electric field gradients (12 atoms, 1,260 k-points): 53 s on 16 vCPUs (AMD EPYC).", "r²SCAN single point with electric field gradients (12 atoms, 600 k-points): 1.7 min on 4 vCPUs (AMD EPYC).", "r²SCAN single point (12 atoms, 600 k-points): 76 s on 4 vCPUs (AMD EPYC).", "Together these used 26 vCPU-minutes."]}}